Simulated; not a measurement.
{"formula": "Ba2SrAs4", "space_group": "Fdd2", "property": "point defect", "of": {"defect": "Sr vacancy"}, "method": {"name": "r²SCAN+rVV10 supercell at one k-point, searched from several starting structures in PBEsol, corrected for its size, and set against HSE06's band edges", "program": "VASP 6.6.1, with our DFT code for the band edges and the permittivity, and pydefect 0.10.1 for the correction"}, "notes": ["Charges from +4 to −2 were calculated, in a supercell of 56 atoms whose images lie 12.2 Å apart. There, at one mean-value k-point, away from Γ, VASP relaxed 17 defect structures with PBEsol, and then, with r²SCAN+rVV10, the best at each charge that the defect held. A relaxation stops, often at its first step in the second functional, once it is predicted to gain under 4 meV more in the first or 8 meV in the second, and that gain is counted. One that runs out of steps may have up to 50 meV left. The size correction (after Kumagai and Oba) uses a static permittivity of 13.5 to 18.7 by axis.", "Two or more of the vacancy's holes can bond the anions around it in many ways, and the search began from few of those. In our tests on cations' vacancies a wider one lowered some states by over 1 eV, and changed the stable charges of 25 of 38, mostly by adding a positive one low in the gap. So at the charges that hold that many holes the energy may be too high, and a stable charge or a level may be missing or wrong. Whether a charge more positive than −1 is stable isn't known, since that turns on an energy that this method can't give.", "Each charge's spin was chosen at a k-point that splits degenerate levels, and in PBEsol unless another came close there, so a higher one may be the true one."], "caution": "Some of these results are doubtful; see the notes after them.", "values": {"host_band_gap_eV": 1.18, "stable_charges": [-1, -2], "further_charges_may_be_stable": true, "transition_levels": [{"charges": "-1/-2", "above_valence_band_eV": null, "below_conduction_band_eV": null}], "formation_energy_with_fermi_level_at_valence_band_top_eV": {"-1": null, "-2": 3.17}, "formation_energy_with_fermi_level_in_mid_gap_eV": 1.99, "growth_for_these_energies": {"favours_the_defect": "most", "chemical_potentials_from_elements_at_0_K_eV": {"Sr": -2.42}, "in_equilibrium_with": ["the phases into which the crystal would decompose, in its place", "solid Ba₃As₄ (structure by analogy)", "solid Sr₃As₄ from the Materials Project", "solid BaAs₂ from the Materials Project"]}, "opposite_growth": {"chemical_potentials_from_elements_at_0_K_eV": {"Sr": -2.23}, "in_equilibrium_with": ["the phases into which the crystal would decompose, in its place", "solid Sr₃As₄ from the Materials Project", "solid SrAs from the Materials Project"], "adds_to_formation_energy_eV": 0.19}}, "structure": {"cell": {"a": 15.409, "b": 18.753, "c": 6.078}, "sites": [["Ba", "16b", -0.0008, 0.168, 0], ["Sr", "8a", 0, 0, 0.5172], ["As", "16b", 0.0819, 0, 0.0145], ["As", "16b", 0.0943, 0.3287, 0.9967]], "relaxed_in": "r²SCAN+rVV10", "starting_structure": "a calculated one, made by putting other elements into a structure from the Materials Project or the Crystallography Open Database and relaxing it with the learned potential PET-OMat"}, "ground_state": {"method": "r²SCAN+rVV10", "program": "our DFT code", "energy_above_hull_meV_per_atom": 7, "magnetic_order": "none"}, "notes_on_the_results": {"notes": ["Aligned by the mean electrostatic potential, HSE06's valence-band top lies 0.22 eV below r²SCAN+rVV10's, and its conduction-band bottom 0.19 eV above r²SCAN+rVV10's, whose gap is 0.77 eV with the supercell's settings. Unless it is said below, a deep level stays put while those edges move, so its depth changes by that edge's shift.", "The level (−1/−2) isn't settled: at a charge of −1, its hole might trap itself in so polar a crystal, and no distortion that would trap it was calculated. At a charge of 0 the hole has a wide orbital made of the band's own states, so that hole's energy is counted from the valence-band top, and moves with it from r²SCAN to HSE06.", "At a charge of 0, with two unpaired electrons and 41% of the atoms' spin on three As, its 8 nearest As (at first 3.14 to 3.53 Å away) move by up to 0.2 Å outwards and 0.1 Å inwards. At a charge of −2, its 8 nearest As (at first 3.14 to 3.53 Å away) move by up to 0.2 Å outwards and 0.1 Å inwards.", "These energies put the crystal 7 meV per atom above its competing phases of other formulas, which is within the functional's error, so it is taken as level with them, which narrows the chemical potentials' range or fixes them.", "These further numbers aren't settled. A state at a charge of −1 isn't counted, since a carrier might trap itself more deeply. If it is counted, then by r²SCAN+rVV10's own states, at +3, +2, 0, −1 and −2, (−1/−2) lies 0.59 eV above the valence-band top.", "These numbers aren't settled, and are only for information. With the Fermi level at the valence-band top, the formation energy came out at 3.07 eV at a charge of +2, 2.69 eV at 0 and 2.92 eV or less at −1. A bound isn't a run's energy, but that of the next charge with a weakly bound carrier added.", "The remaining notes are on the crystal's structure and ground state.", "At its size, the gap in r²SCAN+rVV10 is typically 20 to 40% too narrow, by our tests, and can be under half the real one."], "on_the_method": {"known_error": "This sort of defect wasn't checked systematically, but donors' levels deeper than 0.1 eV were 0.4 eV from measured ones on average, and anion vacancies' 0.6 eV; formation energies were 0.5 eV off for Schottky and Frenkel pairs, nearly all in halides, and a like calculation of neutral oxygen vacancies was 0.8 eV off."}}, "run_times": {"this_property": ["Our DFT code, r²SCAN single point, 2 runs (14 atoms): 17 s (24 k-points) and 42 s (96 k-points) on 4 vCPUs (AMD EPYC).", "Our DFT code, r²SCAN single point with band energies (14 atoms, 48 k-points, bands at 88 k-points): 30 s on 16 vCPUs (AMD EPYC).", "Our DFT code, r²SCAN single point with band energies (14 atoms, 48 k-points, bands at 4 k-points): 28 s on 4 vCPUs (AMD EPYC).", "Our DFT code, HSE06 single point with band energies (14 atoms, 45 k-points, bands at 2 k-points): 4.7 min on 16 vCPUs (AMD EPYC).", "Our DFT code, r²SCAN single point with band energies (14 atoms, 75 k-points, bands at 4 k-points): 45 s on 4 vCPUs (Intel Xeon).", "Our DFT code, r²SCAN DFPT Γ-point phonons, permittivity and Born charges with their ground state (14 atoms, 48 k-points, further k-points of its own for the field's response): 2.4 min on 16 vCPUs (AMD EPYC).", "pydefect, finite-size charge corrections, 18 runs: 1 to 3 s each on 4 vCPUs, summing to 42 s.", "Its runs, timed or not, include those on the perfect crystal, and any on an element, but not those behind its hull of competing phases."]}}